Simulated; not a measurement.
{"formula": "KEr2CuSe4", "space_group": "Cmcm", "property": "band gap", "method": {"name": "HSE06, without phonons or spin–orbit coupling", "program": "our DFT code", "known_error": "In our tests on 80 compounds of Cu or Ag, HSE06 missed the measured gap by 0.35 eV on average, and was usually too narrow."}, "notes": ["Real 4f levels can lie within the gap, and absorb light below it.", "Coordinates of k are in the reciprocal axes of the conventional cell.", "The remaining notes are on the crystal's structure and ground state.", "Er is calculated as trivalent, with its 4f electrons held in the core, so their moment and levels are left out. Its PAW file is pslibrary's, regenerated with an added f projector that was set by agreement with VASP."], "structure": {"cell": {"a": 4.067, "b": 13.858, "c": 14.196}, "sites": [["K", "4c", 0, 0.1127, 0.25], ["Er", "8f", 0, 0.3657, 0.0648], ["Cu", "4c", 0, 0.8393, 0.25], ["Se", "4a", 0, 0, 0], ["Se", "4c", 0, 0.4356, 0.25], ["Se", "8f", 0, 0.265, 0.611]], "relaxed_in": "r²SCAN", "starting_structure": "a measured one from the Crystallography Open Database"}, "values": {"band_gap_eV": 1.75, "gap_type": "indirect", "valence_top_at": "Γ", "conduction_bottom_at": "zone-boundary point k = (0, 1, 0)", "least_direct_gap_eV": 1.97, "least_direct_gap_at": "zone-boundary point k = (0, 1, 0)"}, "ground_state": {"method": "r²SCAN", "program": "our DFT code", "energy_above_hull_meV_per_atom": 0, "band_gap_eV": 1.14, "magnetic_order_without_4f_moments": "none"}, "run_times": {"this_property": ["Our DFT code, HSE06 single point with band energies (16 atoms, 40 k-points, bands at 2 k-points): 2.7 min on 32 vCPUs (AMD EPYC)."]}}